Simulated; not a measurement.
{"formula": "BaCu6Ge2S8", "space_group": "Pbcm", "property": "point defect", "of": {"defect": "La on Ba's site"}, "method": {"name": "HSE06 supercell at one k-point, with the atoms held where r²SCAN left them after a search in PBEsol, and corrected for its size", "program": "VASP 6.6.1, with our DFT code for the band gap and the permittivities, and pydefect 0.10.1 for the correction"}, "notes": ["Charges from +1 to −3 were calculated, in a supercell of 136 atoms whose images lie 12.2 Å apart. There, at one mean-value k-point, away from Γ, VASP relaxed 20 defect structures with PBEsol, and then, with r²SCAN, the best at each charge that the defect held. A relaxation stops, often at its first step in the second functional, once it is predicted to gain under 4 meV more in the first or 8 meV in the second, and that gain is counted. One that runs out of steps may have up to 50 meV left. The size correction (after Kumagai and Oba) uses a static permittivity of 11.2 to 12.6 by axis.", "VASP then ran HSE06 on five of the defect's structures and on the perfect cell, with the atoms held. Those are the states that were stable in r²SCAN or might become so, with any other spin that lay lowest in PBEsol but that neither of the two could hold, and the hybrid hasn't tested any other charge. The valence-band top is the perfect cell's highest level, moved by r²SCAN's step from its k-point to the true top, and the gap of 2.1 eV is HSE06's by our DFT code.", "This La has its usual valence at a charge of +1, so at −1 and −3 the last electrons may be trapped on the host's atoms beside it. Only the nearest neighbours are listed, so longer bonds may be left out.", "The remaining notes are on the crystal's structure and ground state.", "r²SCAN puts Cu's and Ag's filled d levels too high, so such a compound's gap is typically 0.6 to 1.1 eV too narrow, and can close."], "caution": "Some of these results are doubtful; see the notes after them.", "structure": {"cell": {"a": 6.109, "b": 11.979, "c": 17.485}, "sites": [["Ba", "4d", 0.0693, 0.2281, 0.25], ["Cu", "8e", 0.0517, 0.0042, 0.6285], ["Cu", "8e", 0.4424, 0.5926, 0.5469], ["Cu", "8e", 0.4924, 0.2059, 0.1247], ["Ge", "4c", 0.0082, 0.25, 0], ["Ge", "4d", 0.4566, 0.9573, 0.25], ["S", "4d", 0.1903, 0.4962, 0.25], ["S", "4d", 0.4219, 0.7716, 0.25], ["S", "8e", 0.2251, 0.63, 0.0556], ["S", "8e", 0.2285, 0.1656, 0.584], ["S", "8e", 0.3128, 0.0269, 0.1404]], "relaxed_in": "r²SCAN", "starting_structure": "a calculated one from the Materials Project"}, "values": {"host_band_gap_eV": 2.09, "stable_charges": null, "transition_levels": [{"charges": "+1/-1", "above_valence_band_eV": 1.72, "below_conduction_band_eV": 0.37}, {"charges": "-1/-3", "above_valence_band_eV": null, "below_conduction_band_eV": null}]}, "ground_state": {"method": "r²SCAN", "program": "our DFT code", "energy_above_hull_meV_per_atom": 24, "magnetic_order": "none"}, "notes_on_the_results": {"notes": ["The study in r²SCAN has these doubts. At a charge of −3, but for the move of the conduction-band bottom to HSE06's, electrons are bound hardly more deeply than in the perfect crystal, if at all, and may lie on the host. So that charge isn't counted. Whether a charge more negative than −1 is stable isn't known, since that turns on an energy that this method can't give. The hybrid ran only on its structures, so a level beside a charge of −3 isn't settled here either.", "As the Fermi level rises through the gap, the defect's charge seems to go from +1 to −1, then −3. (+1/−1) lies 1.72 eV above the valence-band top and 0.37 eV below the conduction-band bottom. It takes more than one electron at once (negative U), and there the charge 0 lies 0.16 eV higher. (−1/−3) isn't settled, and came out 1.98 eV above the valence-band top and 0.11 eV below the conduction-band bottom. It takes more than one electron at once (negative U), and there the charge −2 lies 0.26 eV higher.", "Counting from the valence-band top, the study from r²SCAN's energies, in the same gap, has (+1/−1) at 1.65 eV; (−1/−3) at 1.98 eV. Not all of that study's levels are settled.", "At a charge of +1, it has 8 S at 2.98 to 3.27 Å and 4 Cu at 3.30 to 3.54 Å, where Ba had 8 S at 3.05 to 3.42 Å and 4 Cu at 3.40 to 3.58 Å. At a charge of −1, it has 6 S at 2.72 to 3.18 Å and 4 Cu at 3.38 to 3.66 Å, where Ba had 8 S at 3.05 to 3.42 Å and 4 Cu at 3.40 to 3.58 Å (of which 2 S are now 3.73 Å away), and one S atom has moved 1.0 Å off its site. At a charge of −3, it has 6 S at 2.73 to 3.17 Å and 4 Cu at 3.37 to 3.68 Å, where Ba had 8 S at 3.05 to 3.42 Å and 4 Cu at 3.40 to 3.58 Å (of which 2 S are now 3.74 Å away), and one S atom has moved 1.0 Å off its site.", "Where La has a partly filled d or f shell, its levels are less sure, since its structures and spins come from semilocal functionals, and a hybrid too can misplace such a shell. That near the conduction-band bottom, and at so high a charge, (−1/−3) may not lie in the gap at all, given the error of the correction for the cell's size."], "on_the_method": {"known_error": "Twenty donors' levels were 0.13 eV from measured ones on average, but the eight deeper than 0.1 eV were 0.3 off and the worst 1.2."}}, "run_times": {"this_property": ["Our DFT code, r²SCAN single point (68 atoms, 8 k-points): 21 s on 16 vCPUs (AMD EPYC).", "Our DFT code, HSE06 single point with band energies (68 atoms, 4 k-points, bands at 3 k-points): 11 min on 32 vCPUs (AMD EPYC).", "Our DFT code, r²SCAN single point with band energies (68 atoms, 20 k-points, bands at 4 k-points): 33 s on 16 vCPUs (AMD EPYC).", "Our DFT code, r²SCAN DFPT Γ-point phonons, permittivity and Born charges with their ground state (68 atoms, 24 k-points, further k-points of its own for the field's response): 22 min on 16 vCPUs (AMD EPYC).", "pydefect, finite-size charge corrections, 31 runs: 2 to 6 s each on 4 vCPUs, summing to 80 s.", "Its runs, timed or not, include those on the perfect crystal, and the semilocal search for the defect's structures."]}}